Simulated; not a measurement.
{"film": "amorphous SiOₓ with x = 1.5", "gas": "HF", "method": "Plane-wave PAW DFT in VASP 6.6.1, at Γ, in fixed periodic cells with one neutral molecule or atom of the gas. The learned potential PET-MAD-S 1.6, with D3, proposed the sites and paths, and chose the optimiser's steps. Any structure here was then relaxed on r²SCAN+rVV10's own forces, with a cutoff of 400 eV and VASP's standard PAW datasets for most non-metals. Those settings also gave the vibrations, and leave multiple bonds such as N₂'s about 1% too long. Energies are single points at those structures, with more accurate datasets and a cutoff of 600 eV, in r²SCAN+rVV10, rev-vdW-DF2, PBE0-D3(BJ) and r²SCAN. The last lacks long-range dispersion, and any of them may prefer another site or path than the first's. Spin is assumed to be absent. Energies have no zero-point or thermal term, unless they say so.", "cells": "The film is modelled by 5 periodic cells, with no surface, which were chosen from 12 for a low energy and a wide gap. Each was built from chosen groups, with no dangling bond, by Wooten, Winer and Weaire's bond switching on our own rough springs, at a chosen 2.2 g/cm³, so its chemistry is assumed, and a deposited film has more defects. The learned potential PET-MAD-S 1.6 then relaxed each, with or without a brief anneal, and kept whichever of 60 or more local disturbances lowered it, and r²SCAN+rVV10 relaxed it to zero stress. This case tried 5 of them, with their atoms relaxed again in VASP.", "check_against_measurements": "This case has no verdict of its own. r²SCAN+rVV10's medians, with zero-point energy, were compared with measurements by marks that were set beforehand. For He, Ne, H₂, O₂, Ar and N₂ in plain, melt-quenched amorphous SiO₂ they're 0.07 eV from silica glass's heats of solution on average, and five bind too strongly. That passes the mark of 0.1 eV, but is 64% of their mean size, so it shows little more than that they're small. SiO₂ of ordinary density that was built by bond switching does the same.", "known_errors": "These are in r²SCAN+rVV10, with percentages of the values' mean size. A case's cells scatter by 0.12 eV (33%) on average, as a standard deviation, so a median of five is itself rough. In cells of 22 films, nearly all of light elements, eight k-points, relaxing at the final settings, or single points in a second code (our DFT code) each moved the value by at most 0.006 eV (under 2%) on average, as did eight copies of the cell with one molecule, in the learned potential. A harder search from another seed found a site more than 0.05 eV lower in 1 of 30 cells, by 0.38 eV (57% of that one).", "film_alone": {"atoms_in_a_cell": {"Si": 44, "O": 66}, "density_g_per_cm3": 2.21, "median_gap_at_Γ_eV": {"r²SCAN+rVV10": 3.02, "rev-vdW-DF2": 2.71, "PBE0-D3(BJ)": 4.58, "r²SCAN": 3.06}}, "definitions": "A cell's energy of solution is that of moving one molecule or atom from the vacuum to the lowest site found in that cell, and is negative where it binds. The gas has to stay whole, with no new covalent bond, though it may bind to a metal's ion, and H₂O, NH₃, HF and H₂ to any cation. The potential relaxed it from dozens of starts in each cell, and r²SCAN+rVV10 from the lowest few of those. A real film also has rare sites that cells so small lack, which could hold the first of a gas more tightly. The gas's vibrations are harmonic, with the film held. One whose force constant is negative or under 0.05 eV/Å² is listed as soft, and is raised to that wherever it's used. The film's strain energy is that of its atoms as they stand, with the gas taken away, minus the relaxed film's. Two of the film's atoms count as bonded up to 0.33 Å beyond their covalent radii's sum, but not a metal to a metal, Si or Ge, nor two cations that only share an edge. A bond is listed as broken or made only if their distance also changes by more than 0.5 Å.", "cells_with_a_value": 5, "free_gas_in_r²SCAN+rVV10": {"bonds_Å": [0.929], "wavenumbers_per_cm": [4100]}, "median_energy_of_solution_eV": {"r²SCAN+rVV10": -0.59, "rev-vdW-DF2": -0.49, "PBE0-D3(BJ)": -0.48, "r²SCAN": -0.45}, "methods_with_dispersion_agree": {"on_the_sign": true, "spread_eV": 0.11, "as_a_percent_of_r²SCAN+rVV10's": 19}, "r²SCAN+rVV10's_median_with_the_gas's_zero-point_energy_eV": -0.52, "by_cell": {"cell 1": {"energy_above_the_free_gas_eV": {"r²SCAN+rVV10": -0.59, "rev-vdW-DF2": -0.44, "PBE0-D3(BJ)": -0.44, "r²SCAN": -0.42}, "r²SCAN+rVV10": {"zero-point_energy_above_the_free_gas's_eV": 0.08, "gas's_wavenumbers_per_cm": [140, 160, 210, 760, 850, 3260], "gas's_bonds_Å": [0.965], "nearest_contacts_Å": "H···O 1.59, H···O 2.49, H···Si 2.68, H···O 2.68, F···Si 2.90, F···O 2.91", "gas's_Bader_charge": -0.05, "from_its_centre_to_the_untouched_film's_nearest_atom_Å": 2.51, "film's_largest_move_Å": "O 0.09", "film's_strain_energy_eV": 0.08, "film's_bonds_changed": "none", "gas's_atoms_from_its_centre_Å": "F 0.04 0.03 0.00; H -0.72 -0.57 -0.01", "film's_atoms_within_4_Å_of_that_centre": "O -1.74 -1.77 -0.22; O -2.45 1.07 -0.72; Si -0.35 0.96 2.72; O -0.50 1.18 -2.62; O 1.59 -1.70 1.78; O -0.52 2.26 1.79; O 2.06 -1.90 -0.87; O -1.63 -0.04 2.46; Si 1.58 -0.27 2.60; Si -1.58 1.98 -1.73; Si 0.91 -2.39 -1.94; O -0.79 3.03 -0.80; O 0.63 -1.20 -3.02; Si -0.98 -3.10 -0.84; Si 2.52 -2.41 0.63; Si -0.50 -0.16 -3.53; Si -0.74 3.46 0.76; O 2.97 0.55 2.28; Si -3.34 -1.82 0.30; Si -3.82 0.40 -0.22; O -1.98 -0.81 -3.30"}}, "cell 2": {"energy_above_the_free_gas_eV": {"r²SCAN+rVV10": -0.59, "rev-vdW-DF2": -0.52, "PBE0-D3(BJ)": -0.49, "r²SCAN": -0.45}, "r²SCAN+rVV10": {"zero-point_energy_above_the_free_gas's_eV": 0.07, "gas's_wavenumbers_per_cm": [50, 90, 170, 610, 760, 3570], "gas's_bonds_Å": [0.952], "nearest_contacts_Å": "H···O 1.70, H···Si 2.82, H···Si 2.92, H···O 2.93, H···O 3.01, F···O 3.05", "gas's_Bader_charge": -0.04, "from_its_centre_to_the_untouched_film's_nearest_atom_Å": 2.63, "film's_largest_move_Å": "O 0.06", "film's_strain_energy_eV": 0.05, "film's_bonds_changed": "none", "gas's_atoms_from_its_centre_Å": "F 0.00 0.01 0.05; H 0.05 -0.19 -0.88", "film's_atoms_within_4_Å_of_that_centre": "O 0.12 -0.66 -2.52; O -0.74 3.00 -0.06; O 0.57 -0.43 3.01; O 1.83 -2.51 -0.16; O -3.26 -0.48 0.21; O -2.08 -0.44 2.63; O -2.36 -1.37 -2.05; O -2.64 1.82 1.31; O 1.77 2.92 -0.88; Si -3.13 0.31 1.61; Si -0.80 -1.24 3.22; Si 0.75 3.50 0.25; Si -1.10 -1.65 -3.00; O 3.20 1.46 0.76; O 1.30 3.02 1.71; Si 1.42 -0.26 -3.46; O -0.65 -2.69 2.54; Si 2.52 2.02 2.15; Si 0.82 -3.82 -0.08; Si -2.16 3.21 0.67"}}, "cell 3": {"energy_above_the_free_gas_eV": {"r²SCAN+rVV10": -0.63, "rev-vdW-DF2": -0.49, "PBE0-D3(BJ)": -0.48, "r²SCAN": -0.47}, "r²SCAN+rVV10": {"zero-point_energy_above_the_free_gas's_eV": 0.07, "gas's_wavenumbers_per_cm": [120, 170, 310, 810, 980, 2890], "gas's_bonds_Å": [0.984], "nearest_contacts_Å": "H···O 1.48, H···Si 2.52, H···O 2.59, H···O 2.67, F···Si 2.71, F···Si 2.71", "gas's_Bader_charge": -0.06, "from_its_centre_to_the_untouched_film's_nearest_atom_Å": 2.42, "film's_largest_move_Å": "O 0.06", "film's_strain_energy_eV": 0.1, "film's_bonds_changed": "none", "gas's_atoms_from_its_centre_Å": "F 0.04 -0.02 -0.02; H -0.71 0.40 0.46", "film's_atoms_within_4_Å_of_that_centre": "O -2.01 0.75 1.07; Si 0.07 -1.36 -2.38; Si 1.85 0.22 -2.03; O -0.22 2.83 -0.30; Si 2.85 0.18 0.09; O 2.28 1.38 1.05; O 2.47 -1.31 0.67; O -2.14 -1.85 0.57; O -0.44 -2.55 -1.34; O 1.11 1.67 -2.27; Si -0.23 2.49 -1.88; O -1.52 1.57 -2.24; Si -3.05 -0.51 0.72; Si -1.22 -3.07 -0.01; Si -1.72 0.07 -2.92; Si -2.08 2.18 2.00; O -0.15 -3.60 1.09; O -3.80 -0.11 -0.67"}}, "cell 4": {"energy_above_the_free_gas_eV": {"r²SCAN+rVV10": -0.6, "rev-vdW-DF2": -0.52, "PBE0-D3(BJ)": -0.49, "r²SCAN": -0.45}, "r²SCAN+rVV10": {"zero-point_energy_above_the_free_gas's_eV": 0.07, "gas's_wavenumbers_per_cm": [60, 70, 180, 620, 690, 3580], "gas's_bonds_Å": [0.951], "nearest_contacts_Å": "H···O 1.75, H···O 2.63, H···O 2.70, H···Si 2.74, H···Si 2.83, F···O 2.94", "gas's_Bader_charge": -0.04, "from_its_centre_to_the_untouched_film's_nearest_atom_Å": 2.74, "film's_largest_move_Å": "O 0.11", "film's_strain_energy_eV": 0.06, "film's_bonds_changed": "none", "gas's_atoms_from_its_centre_Å": "F 0.01 0.04 -0.02; H -0.27 -0.80 0.32", "film's_atoms_within_4_Å_of_that_centre": "O -0.88 -2.27 1.05; O -0.29 2.72 1.17; O -2.81 -0.83 -0.59; O 0.34 -2.94 -1.07; O 2.64 2.01 -0.52; Si -2.04 2.20 -1.51; Si -0.35 3.32 -0.36; Si -3.31 0.69 -0.26; O 2.69 -2.08 -0.18; O -2.29 -0.53 2.47; O -1.61 1.35 -2.84; Si -0.92 -3.42 -0.15; O 0.98 0.93 -3.32; Si -1.70 -2.01 2.44; Si 1.95 -3.09 -1.22; Si -3.18 0.78 2.06; Si 3.70 0.84 -0.98; Si 3.79 -1.04 0.43; Si -0.96 2.79 2.65"}}, "cell 5": {"energy_above_the_free_gas_eV": {"r²SCAN+rVV10": -0.58, "rev-vdW-DF2": -0.49, "PBE0-D3(BJ)": -0.46, "r²SCAN": -0.43}, "r²SCAN+rVV10": {"zero-point_energy_above_the_free_gas's_eV": 0.07, "gas's_wavenumbers_per_cm": [80, 90, 180, 610, 710, 3560], "gas's_bonds_Å": [0.952], "nearest_contacts_Å": "H···O 1.73, H···O 2.58, H···Si 2.74, H···Si 2.77, H···O 2.86, H···O 2.95", "gas's_Bader_charge": -0.04, "from_its_centre_to_the_untouched_film's_nearest_atom_Å": 2.68, "film's_largest_move_Å": "O 0.07", "film's_strain_energy_eV": 0.05, "film's_bonds_changed": "none", "gas's_atoms_from_its_centre_Å": "F 0.00 -0.03 -0.04; H 0.08 0.58 0.69", "film's_atoms_within_4_Å_of_that_centre": "O 0.04 1.27 2.27; O -1.96 2.16 0.88; O -2.39 -1.19 -1.55; O 1.06 -2.82 -0.89; O 0.66 -1.24 2.81; O -0.56 0.95 -3.04; Si -3.17 -0.76 -0.19; O 1.13 -1.06 -2.90; Si -0.26 -2.47 2.23; O 3.01 -1.06 -1.10; O 0.78 3.29 -0.25; Si 1.99 -1.99 -1.91; Si -2.40 -1.63 1.83; Si 0.85 0.28 3.34; Si -1.34 2.21 2.38; Si -3.28 1.56 0.11; Si 0.62 -3.68 0.41; Si -0.06 -0.42 -3.75; O 3.67 0.57 0.90; O -2.56 -0.40 2.92"}}}, "run_times": ["r²SCAN+rVV10 relaxation and vibrations of the free gas, in VASP (2 atoms): 341 s on 16 vCPUs (Intel Xeon).", "single points in r²SCAN+rVV10, then rev-vdW-DF2, then r²SCAN, then PBE0-D3(BJ), in VASP, 16 runs (2 to 112 atoms): 238 to 2,223 s each on 16 vCPUs (AMD EPYC, Intel Xeon).", "r²SCAN+rVV10 relaxation of the film alone, in VASP, 8 runs (110 atoms): 192 to 674 s each on 16 vCPUs (AMD EPYC, Intel Xeon).", "the search for sites and paths with the learned potential PET-MAD-S 1.6, 5 runs (112 atoms): 2,891 to 8,863 s each on 16 vCPUs (AMD EPYC, Intel Xeon).", "r²SCAN+rVV10 relaxation of the gas at a site, in VASP, 20 runs (112 atoms): 185 to 940 s each on 16 vCPUs (AMD EPYC, Intel Xeon).", "r²SCAN+rVV10 search for the saddle at a top, in VASP, 43 runs (112 atoms): 338 to 3,917 s each on 16 vCPUs (AMD EPYC, Intel Xeon).", "r²SCAN+rVV10 relaxations from both sides of the highest top, in VASP, 5 runs (112 atoms): 1,115 to 2,143 s each on 16 vCPUs (AMD EPYC, Intel Xeon).", "single points in r²SCAN+rVV10, in VASP, 10 runs (110 atoms): 254 to 608 s each on 16 vCPUs (AMD EPYC, Intel Xeon).", "r²SCAN+rVV10 vibrations of the gas in the held film, in VASP, 10 runs (112 atoms): 725 to 1,277 s each on 16 vCPUs (AMD EPYC, Intel Xeon)."]}